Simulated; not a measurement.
{"series": "SiCl2OCH3*, on the clean faces of conductors", "what_changes": "the face", "about": "These values are gathered from the members' own records, and the series may have further members that aren't given here. A pair of members is compared in the methods that have both. The methods disagree on it if two put it in opposite orders, each by more than any stated margin, and it's otherwise too close to tell if one is within that margin. Signs are counted likewise. A percentage is null where the mean size is within the margin. Agreement between methods doesn't show that they're right.", "quantities": [{"quantity": "the energy of CH4(g) + H2O(g) + SiH4(g) + 2 HCl(g) → SiCl2OCH3* + 4.5 H2(g), in eV", "methods_and_checks": ["Plane-wave PAW DFT. rev-vdW-DF2 made the structures and vibrations, from starts that learned potentials proposed, and r²SCAN+rVV10, optB88-vdW and RPBE are single points on those structures. optB88-vdW is close kin to rev-vdW-DF2, so their agreement shows little, and RPBE has no dispersion, so it binds large fragments too weakly. A star marks what is adsorbed. Each fragment is alone in its cell on a clean face, where a film that grows is crowded and rough. Energies are electronic, with no zero-point energy unless they say so. Against 9 binding energies of H, O and small molecules on Ru, Rh and Ir, derived from measurements, the mean absolute error was 0.33 eV (29% of the mean size) in rev-vdW-DF2, 0.49 (43%) in r²SCAN+rVV10, 0.33 (29%) in optB88-vdW and 0.29 (25%) in RPBE. In rev-vdW-DF2, all of them were too strong. RPBE's error is mostly that of NH₃ and two alkanes, which it binds too weakly or not at all. In rev-vdW-DF2, 7 differences between them of over 0.2 eV (0.61 on average) were 25% off, and 100% had the right sign. So rev-vdW-DF2 missed our pass mark (0.2 eV and 25%, with differences under 50% off and 85% right in sign). Trends between faces are barely tested. No measured case had a halogen, a precursor or a large ligand, or was on Mo or a compound."], "members": [{"member": "HfSi(210)", "rev-vdW-DF2": -3.35, "r²SCAN+rVV10": -3.32, "optB88-vdW": -3.52, "RPBE": -1.68}, {"member": "NbSi₂(10-12)", "rev-vdW-DF2": -2.68, "r²SCAN+rVV10": -2.72, "optB88-vdW": -2.79, "RPBE": -1.21}, {"member": "TaSi₂(10-12)", "rev-vdW-DF2": -2.7, "r²SCAN+rVV10": -2.77, "optB88-vdW": -2.81, "RPBE": -1.22}, {"member": "ZrSi₂(021)", "rev-vdW-DF2": -2.85, "r²SCAN+rVV10": -2.96, "optB88-vdW": -3.02, "RPBE": -1.31}], "agreement": {"margin": 0.05, "all methods but RPBE": {"on_each_member's_sign": {"agree": 4, "disagree": 0}, "on_each_pair's_order": {"agree": 5, "disagree": 0, "too_close_to_tell": 1}}, "all methods": {"on_each_member's_sign": {"agree": 4, "disagree": 0}, "on_each_pair's_order": {"agree": 5, "disagree": 0, "too_close_to_tell": 1}}, "r²SCAN+rVV10 against rev-vdW-DF2": {"on_each_member's_sign": {"agree": 4, "disagree": 0}, "on_each_pair's_order": {"agree": 5, "disagree": 0, "too_close_to_tell": 1}, "mean_difference": -0.0475, "mean_absolute_difference_as_percent_of_the_mean_size": 2.2, "mean_absolute_difference_in_changes_between_members_as_percent_of_their_mean_size": 20.8}, "optB88-vdW against rev-vdW-DF2": {"on_each_member's_sign": {"agree": 4, "disagree": 0}, "on_each_pair's_order": {"agree": 5, "disagree": 0, "too_close_to_tell": 1}, "mean_difference": -0.14, "mean_absolute_difference_as_percent_of_the_mean_size": 4.8, "mean_absolute_difference_in_changes_between_members_as_percent_of_their_mean_size": 11.1}, "RPBE against rev-vdW-DF2": {"on_each_member's_sign": {"agree": 4, "disagree": 0}, "on_each_pair's_order": {"agree": 5, "disagree": 0, "too_close_to_tell": 1}, "mean_difference": 1.54, "mean_absolute_difference_as_percent_of_the_mean_size": 53.2, "mean_absolute_difference_in_changes_between_members_as_percent_of_their_mean_size": 30.6}}}]}